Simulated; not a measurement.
{"subject": "Diffusion of C as an interstitial along the coincidence interface of B20 CoSi(001) with Ta-terminated WC-type TaN(0001)", "series": ["Interstitials diffusing along the coincidence interface of B20 CoSi(001) with Ta-terminated WC-type TaN(0001), in which the moving element changes", "Diffusion of C as an interstitial along interfaces of CoSi (B20), in which the liner or cap changes"], "method": "Plane-wave PAW r²SCAN, at a cutoff of 510 eV, with no spin–orbit coupling, zero-point energy, tunnelling or entropy. The periodic cell has 307 sites and one defect, 8.8 Å from its images. Its size is fixed, as are the atoms at its second interface, 11.5 Å away through the CoSi and 11.0 Å on the other side. The perfect crystal's cell has 128 sites, and meshes that are about as dense. A learned potential proposed the defect's forms and the hops between them, some of several atoms at once, from 4.5 Å into the CoSi, where heights are negative, to 1.0 Å beyond the interface. The guest wasn't tried on the sites of the TaN or inside that, where it may lie lower. An optimiser of ours then relaxed on r²SCAN's forces the forms that might be lowest, and the forms and saddles of the lowest routes, aiming at 0.03 eV/Å, on 3 k-points and with a Gaussian smearing of 0.25 eV. Those runs had no spin. Hops in which atoms pass from site to site in a ring round the cell, or that take an antisite about half its width from the rest of the defect, were left out. Each relaxed hop was traced from end to end, in steps that move no atom by more than about 1 Å, so a short one may have no points but its ends and its top. No frequencies were calculated. Each energy is a single point on 18 k-points, with a search for lower electronic states, extrapolated from a smearing of 0.15 eV. There the program solves a few k-points and interpolates to the rest, and the search's trials take a coarser mesh. The other methods are such single points on r²SCAN's deciding structures, on 18 k-points, scaled to their own volume of CoSi: PBEsol (480 eV, lengths × 1.0007) and RPBE (480 eV, lengths × 1.0174). Lengths, charges and moments are r²SCAN's. A route is a chain of hops that carries C on without end, at least partly along the named direction, and its migration barrier is its highest point over that defect's lowest form. Each migration barrier counts from the lowest state in its own cell, so where the interface binds the mover it can have a higher one than the crystal and still carry more.", "known_errors": "In random cases without a gap, a second search, twice as hard and on another potential, changed the easiest direction's value by 0.03 eV on average (2% of the mean value), and by over 0.1 eV in 4 of 32, and the other direction's by 0.02 eV on average (1% of the mean value), and by over 0.1 eV in 3 of 32. In tests, mostly of metals' grain boundaries, a new search in a cell of about twice the area changed the easiest direction's value by 0.15 eV on average (8% of the mean value), and by over 0.1 eV in 7 of 12, and the other direction's by 0.13 eV on average (6% of the mean value), and by over 0.1 eV in 3 of 11. One ordered boundary or interface at 0 K isn't a real one, which is more disordered and has many routes.", "lab_check": "This sort missed its lab check, of activation energies along wires' interfaces. Differences between liners or caps were off by 0.39 eV, or 128% of their measured size. Real liners and caps are often amorphous, and ours are crystals.", "clean_interface": {"method": "r²SCAN", "surface_cells_of_wire_and_partner": [8, 21], "angle_between_their_shortest_lattice_vectors_deg": 0.0, "wire_strain_percent": 0, "partner_principal_strains_percent": [-0.5, -1.5], "wire_thickness_A": 11.5, "partner_thickness_A": 10.9, "wire_atoms_in_a_full_layer": 32, "wire_atoms_added_at_the_interface": 0, "wires_outer_layers": [{"atoms": 32, "spacing_from_the_partners_first_layer_A": 2.45}], "pairs_across_the_interface": {"Co-N": {"shortest_A": 3.55}, "Co-Ta": {"shortest_A": 2.39, "within_3.55_A": {"pairs_per_nm2": 27.3, "mean_A": 2.94}}, "Si-N": {"shortest_A": 3.57}, "Si-Ta": {"shortest_A": 2.43, "within_3.37_A": {"pairs_per_nm2": 27.3, "mean_A": 2.88}}}, "work_of_separation_J_m2": 4.14, "work_of_parting_one_layer_within_the_wire_J_m2": 3.03, "doubts": ["Some of these results are doubtful; see the notes after them."], "found_by": "learned potentials' searches over translations and the number of the wire's formula units, with the lowest forms relaxed in r²SCAN. The orientation and termination were chosen, and the interface was kept sharp.", "notes_on_the_results": {"doubts": ["It has an electronic state 0.25 eV a cell below the one in which it was relaxed."]}}, "doubts": ["Some of these results are doubtful; see the notes after them."], "in_the_perfect_crystal": [{"defect": "C as an interstitial", "searched": {"PET-MAD": {"starts": 27, "forms": 2, "paths": 31}, "r²SCAN": {"forms": 2, "paths": 2, "further_tops_looked_at": 1}}, "forms": [{"form": "A", "C": {"neighbours_A": {"Si": [1.73, 1.77], "Co": [1.81, 1.95, 2.01]}, "next_atom_beyond_those_A": 2.66, "Voronoi_volume_A3": 7.6, "Bader_charge_e": -2.06}, "over_the_lowest_form_eV": {"r²SCAN": 0.0}}, {"form": "B", "C": {"neighbours_A": {"Co": [1.85, 1.85, 1.85], "Si": [1.91, 1.92, 1.92]}, "next_atom_beyond_those_A": 2.76, "Voronoi_volume_A3": 6.7, "Bader_charge_e": -2.16}, "over_the_lowest_form_eV": {"r²SCAN": 0.07}}], "main_hops": [{"hop": 1, "between_forms": ["B", "A"], "atoms_that_move_A": [["C", 1.52]], "C_at_the_top": {"neighbours_A": {"Si": [1.79, 1.81, 2.07], "Co": [1.92, 2.12, 2.12]}, "next_atom_beyond_those_A": 2.31, "Voronoi_volume_A3": 7.1, "Bader_charge_e": -2.27}, "top_over_its_two_ends_eV": {"r²SCAN": [0.42, 0.49]}, "top_over_the_lowest_form_eV": {"r²SCAN": 0.49}}, {"hop": 2, "between_forms": ["A", "B"], "atoms_that_move_A": [["C", 1.75]], "C_at_the_top": {"neighbours_A": {"Co": [1.74, 1.77], "Si": [1.77]}, "next_atom_beyond_those_A": 2.07, "Voronoi_volume_A3": 7.8, "Bader_charge_e": -1.63}, "top_over_its_two_ends_eV": {"r²SCAN": [0.61, 0.54]}, "top_over_the_lowest_form_eV": {"r²SCAN": 0.61}}], "lowest_route_in_any_direction": {"hops_in_a_repeat": 8, "repeat_A": 4.38, "highest_hop": 2, "migration_barrier_eV": {"r²SCAN": 0.61, "PBEsol": 0.6, "RPBE": 0.5}}}], "at_the_interface": [{"defect": "C as an interstitial", "searched": {"PET-MAD": {"starts": 224, "forms": 54, "paths": 301}, "r²SCAN": {"forms": 14, "paths": 15, "further_tops_looked_at": 7}}, "forms": [{"form": "A", "C": {"height_A": -0.28, "neighbours_A": {"Co": [1.89, 1.94], "Si": [2.0], "Ta": [2.09, 2.22, 2.23]}, "next_atom_beyond_those_A": 2.69, "Voronoi_volume_A3": 9.1, "Bader_charge_e": -1.66, "moment_muB": 0.0}, "over_the_lowest_form_eV": {"r²SCAN": 0.0}}, {"form": "B", "C": {"height_A": -0.39, "neighbours_A": {"Si": [1.89, 2.13], "Co": [2.02], "Ta": [2.13, 2.18, 2.2]}, "next_atom_beyond_those_A": 2.63, "Voronoi_volume_A3": 9.3, "Bader_charge_e": -2.01, "moment_muB": -0.0}, "over_the_lowest_form_eV": {"r²SCAN": 0.09}}, {"form": "C", "C": {"height_A": -0.28, "neighbours_A": {"Co": [1.84, 1.91], "Ta": [2.06, 2.14, 2.43], "Si": [2.14]}, "next_atom_beyond_those_A": 2.82, "Voronoi_volume_A3": 9.3, "Bader_charge_e": -1.7, "moment_muB": 0.0}, "over_the_lowest_form_eV": {"r²SCAN": 0.13}}, {"form": "D", "C": {"height_A": -0.21, "neighbours_A": {"Co": [1.86, 2.03], "Si": [1.91], "Ta": [2.03, 2.11, 2.39]}, "next_atom_beyond_those_A": 2.84, "Voronoi_volume_A3": 8.7, "Bader_charge_e": -1.87, "moment_muB": -0.01}, "over_the_lowest_form_eV": {"r²SCAN": 0.34}}, {"form": "E", "C": {"height_A": -0.19, "neighbours_A": {"Co": [1.9, 1.96], "Si": [1.94], "Ta": [2.09, 2.11, 2.22]}, "next_atom_beyond_those_A": 2.81, "Voronoi_volume_A3": 8.6, "Bader_charge_e": -1.86, "moment_muB": -0.01}, "over_the_lowest_form_eV": {"r²SCAN": 0.36}}, {"form": "F", "C": {"height_A": -0.46, "neighbours_A": {"Si": [1.88, 1.97], "Co": [2.09, 2.1], "Ta": [2.15, 2.28, 2.4]}, "next_atom_beyond_those_A": 2.78, "Voronoi_volume_A3": 8.8, "Bader_charge_e": -2.21, "moment_muB": -0.0}, "over_the_lowest_form_eV": {"r²SCAN": 0.57}}, {"form": "G", "C": {"height_A": -0.48, "neighbours_A": {"Si": [1.86, 1.93], "Co": [2.12, 2.15], "Ta": [2.21, 2.27, 2.39]}, "next_atom_beyond_those_A": 3.01, "Voronoi_volume_A3": 9.1, "Bader_charge_e": -2.29, "moment_muB": -0.01}, "over_the_lowest_form_eV": {"r²SCAN": 0.88}}, {"form": "H", "C": {"height_A": -0.08, "neighbours_A": {"Si": [1.78], "Co": [1.85], "Ta": [2.0, 2.07, 2.15]}, "next_atom_beyond_those_A": 2.58, "Voronoi_volume_A3": 8.9, "Bader_charge_e": -2.06, "moment_muB": 0.0}, "over_the_lowest_form_eV": {"r²SCAN": 0.95}}, {"form": "I", "C": {"height_A": -0.22, "neighbours_A": {"Si": [1.82, 2.21], "Co": [1.89], "Ta": [2.08, 2.13, 2.24]}, "next_atom_beyond_those_A": 3.02, "Voronoi_volume_A3": 8.9, "Bader_charge_e": -2.22, "moment_muB": 0.01}, "over_the_lowest_form_eV": {"r²SCAN": 0.96}}, {"form": "J", "C": {"height_A": -0.39, "neighbours_A": {"Co": [1.82, 2.08], "Ta": [2.07, 2.11, 2.41], "Si": [2.09, 2.37]}, "next_atom_beyond_those_A": 2.73, "Voronoi_volume_A3": 9.0, "Bader_charge_e": -1.69, "moment_muB": 0.0}, "over_the_lowest_form_eV": {"r²SCAN": 1.02}}, {"form": "K", "C": {"height_A": -0.43, "neighbours_A": {"Si": [1.87, 1.93], "Co": [2.0], "Ta": [2.18, 2.21]}, "next_atom_beyond_those_A": 2.38, "Voronoi_volume_A3": 9.1, "Bader_charge_e": -2.39, "moment_muB": -0.0}, "over_the_lowest_form_eV": {"r²SCAN": 1.04}}], "main_hops": [{"hop": 1, "between_forms": ["B", "J"], "atoms_that_move_A": [["C", 1.34]], "C_at_the_top": {"height_A": -0.47, "neighbours_A": {"Co": [1.94, 1.97], "Si": [2.01], "Ta": [2.07, 2.09]}, "next_atom_beyond_those_A": 2.43, "Voronoi_volume_A3": 9.3, "Bader_charge_e": -1.67, "moment_muB": 0.0}, "top_over_its_two_ends_eV": {"r²SCAN": [1.07, 0.14]}, "top_over_the_lowest_form_eV": {"r²SCAN": 1.16}}, {"hop": 2, "between_forms": ["B", "A"], "atoms_that_move_A": [["C", 2.73]], "C_at_the_top": {"height_A": -0.2, "neighbours_A": {"Si": [1.84, 2.24], "Co": [1.9], "Ta": [2.0, 2.07]}, "next_atom_beyond_those_A": 2.64, "Voronoi_volume_A3": 9.6, "Bader_charge_e": -2.07, "moment_muB": -0.0}, "top_over_its_two_ends_eV": {"r²SCAN": [1.09, 1.18]}, "top_over_the_lowest_form_eV": {"r²SCAN": 1.18}}, {"hop": 3, "between_forms": ["K", "C"], "atoms_that_move_A": [["C", 2.5]], "C_at_the_top": {"height_A": -0.36, "neighbours_A": {"Si": [1.8, 2.22], "Ta": [2.04, 2.21], "Co": [2.05]}, "next_atom_beyond_those_A": 2.6, "Voronoi_volume_A3": 9.7, "Bader_charge_e": -1.97, "moment_muB": 0.02}, "top_over_its_two_ends_eV": {"r²SCAN": [0.44, 1.36]}, "top_over_the_lowest_form_eV": {"r²SCAN": 1.49}}, {"hop": 4, "between_forms": ["F", "E"], "atoms_that_move_A": [["C", 3.13]], "C_at_the_top": {"height_A": -0.03, "neighbours_A": {"Co": [1.87], "Si": [1.96], "Ta": [1.97, 2.01]}, "next_atom_beyond_those_A": 2.68, "Voronoi_volume_A3": 10.0, "Bader_charge_e": -1.76, "moment_muB": -0.0}, "top_over_its_two_ends_eV": {"r²SCAN": [1.16, 1.37]}, "top_over_the_lowest_form_eV": {"r²SCAN": 1.74}}, {"hop": 5, "between_forms": ["K", "D"], "atoms_that_move_A": [["C", 2.26]], "C_at_the_top": {"height_A": -0.31, "neighbours_A": {"Co": [1.82, 2.22], "Ta": [1.98, 2.23], "Si": [2.07, 2.42]}, "next_atom_beyond_those_A": 2.76, "Voronoi_volume_A3": 9.6, "Bader_charge_e": -1.65, "moment_muB": -0.02}, "top_over_its_two_ends_eV": {"r²SCAN": [0.8, 1.51]}, "top_over_the_lowest_form_eV": {"r²SCAN": 1.85}}, {"hop": 6, "between_forms": ["I", "E"], "atoms_that_move_A": [["C", 1.91]], "C_at_the_top": {"height_A": -0.21, "neighbours_A": {"Co": [1.83], "Ta": [1.99, 2.09], "Si": [2.03]}, "next_atom_beyond_those_A": 2.68, "Voronoi_volume_A3": 9.9, "Bader_charge_e": -1.64, "moment_muB": -0.02}, "top_over_its_two_ends_eV": {"r²SCAN": [0.91, 1.51]}, "top_over_the_lowest_form_eV": {"r²SCAN": 1.87}}], "lowest_route_along_[100]": {"hops_in_a_repeat": 12, "repeat_A": {"[100]": 4.38, "[010]": 17.53}, "highest_hop": 6, "migration_barrier_eV": {"r²SCAN": 1.87, "PBEsol": 1.75, "RPBE": 1.58}}, "lowest_route_along_[010]": {"hops_in_a_repeat": 12, "repeat_A": {"[100]": 4.38, "[010]": 17.53}, "highest_hop": 6, "migration_barrier_eV": {"r²SCAN": 1.87, "PBEsol": 1.75, "RPBE": 1.59}}}], "result": {"in the perfect crystal": {"migration_barrier_eV": {"r²SCAN": 0.61, "PBEsol": 0.6, "RPBE": 0.5}}, "along [100]": {"migration_barrier_eV": {"r²SCAN": 1.87, "PBEsol": 1.75, "RPBE": 1.58}}, "along [010]": {"migration_barrier_eV": {"r²SCAN": 1.87, "PBEsol": 1.75, "RPBE": 1.59}}, "segregation_energy_eV_negative_if_bound": {"r²SCAN": -3.79, "PBEsol": -3.7, "RPBE": -3.41}, "easiest_top_over_the_lowest_state_in_the_perfect_crystal_eV": {"r²SCAN": -1.92, "PBEsol": -1.95, "RPBE": -1.83}, "easiest_direction_less_the_perfect_crystal_eV": {"r²SCAN": 1.26, "PBEsol": 1.16, "RPBE": 1.08}, "agreement": "The methods agree on the sign. In r²SCAN, PBEsol and RPBE the migration barrier is higher along the interface. They span 0.18 eV, or 14% of the largest.", "with_the_segregation_energy_counted": {"about": "That difference plus the segregation energy is the change in the activation energy of the flux that this defect carries, while it's dilute and in equilibrium with the perfect crystal. A strongly bound one soon fills its sites, and then gains less. Another defect may carry more.", "easiest_direction_less_the_perfect_crystal_eV": {"r²SCAN": -2.53, "PBEsol": -2.54, "RPBE": -2.33}, "agreement": "The methods agree on the sign. In r²SCAN, PBEsol and RPBE that flux has a lower activation energy along the interface. They span 0.21 eV, or 8% of the largest."}, "log10_rates": {"about": "The common logarithm of (kT/h) exp(−E/kT), per second, with that migration barrier as E. The prefactor is assumed, and entropies and correlation are left out, so it may be off by a few powers of ten. It's for a defect that is already there.", "at_100_C": {"easiest direction": {"r²SCAN": -12.4, "PBEsol": -10.7, "RPBE": -8.4, "spread": 4.0}, "perfect crystal": {"r²SCAN": 4.7, "PBEsol": 4.8, "RPBE": 6.1, "spread": 1.4}}, "at_400_C": {"easiest direction": {"r²SCAN": -0.9, "PBEsol": 0.0, "RPBE": 1.3, "spread": 2.2}, "perfect crystal": {"r²SCAN": 8.6, "PBEsol": 8.7, "RPBE": 9.4, "spread": 0.8}}}}, "structures": {"of": "C as an interstitial, at the interface, relaxed in r²SCAN", "cell_A": [[8.7644, 0.0, 0.0], [-4.3822, 17.5288, 0.0], [-0.3116, -1.0505, 22.454]], "interface_at_z_A": 11.23, "symbols": "Co Co Co Co Co Co Co Co Si Si Si Si Si Si Si Si Si Si Si Si Si Si Si Si Co Co Co Co Co Co Co Co N N N N N N N N N N N N N N N N N N N N N Ta Ta Ta Ta Ta Ta Ta Ta Ta Ta Ta Ta Ta Ta Ta Ta Ta Ta Ta Ta Ta Co Co Co Co Co Co Co Co Si Si Si Si Si Si Si Si Si Si Si Si Si Si Si Si Co Co Co Co Co Co Co Co Co Co Co Co Co Co Co Co Si Si Si Si Si Si Si Si Si Si Si Si Si Si Si Si Co Co Co Co Co Co Co Co Co Co Co Co Co Co Co Co Si Si Si Si Si Si Si Si Si Si Si Si Si Si Si Si Co Co Co Co Co Co Co Co Co Co Co Co Co Co Co Co Si Si Si Si Si Si Si Si Si Si Si Si Si Si Si Si Co Co Co Co Co Co Co Co Ta Ta Ta Ta Ta Ta Ta Ta Ta Ta Ta Ta Ta Ta Ta Ta Ta Ta Ta Ta Ta N N N N N N N N N N N N N N N N N N N N N Ta Ta Ta Ta Ta Ta Ta Ta Ta Ta Ta Ta Ta Ta Ta Ta Ta Ta Ta Ta Ta N N N N N N N N N N N N N N N N N N N N N Ta Ta Ta Ta Ta Ta Ta Ta Ta Ta Ta Ta Ta Ta Ta Ta Ta Ta Ta Ta Ta C", "lowest_form_A": [[4.02, 17.26, 0.72], [-0.5, 4.12, 0.51], [-0.56, 8.76, 0.53], [-0.61, 13.18, 0.73], [-0.59, 17.11, 0.74], [3.88, 3.99, 0.5], [3.95, 8.68, 0.55], [4.06, 13.08, 0.76], [3.08, 15.16, 0.82], [7.47, 1.86, 0.63], [-1.34, 6.48, 0.58], [-1.47, 11.01, 0.71], [-1.64, 15.14, 0.92], [2.98, 1.72, 0.66], [3.07, 6.29, 0.58], [3.09, 10.93, 0.67], [-2.71, 17.23, 1.52], [1.69, 4.04, 1.13], [1.69, 8.6, 1.0], [1.69, 13.06, 0.91], [1.68, 17.25, 0.91], [6.05, 4.16, 1.08], [6.05, 8.64, 1.27], [-2.7, 12.96, 1.59], [-3.66, 15.15, 1.78], [0.8, 1.95, 1.49], [0.83, 6.43, 1.31], [0.82, 10.89, 1.32], [0.85, 15.15, 1.52], [5.2, 1.92, 1.37], [5.19, 6.44, 1.35], [5.17, 10.84, 1.58], [5.82, 4.98, 19.46], [4.38, 2.5, 19.49], [4.38, 7.47, 19.52], [2.91, 4.95, 19.46], [1.43, 2.47, 19.47], [4.38, 12.47, 19.63], [2.92, 9.93, 19.54], [1.44, 7.44, 19.46], [-0.02, 4.94, 19.44], [7.29, 2.45, 19.5], [2.91, 14.97, 19.62], [1.44, 12.47, 19.55], [0.0, 9.93, 19.48], [-1.47, 7.42, 19.49], [5.83, 0.01, 19.53], [0.01, 15.02, 19.56], [-1.46, 12.44, 19.6], [-2.92, 9.96, 19.54], [2.91, -0.03, 19.53], [-2.93, 14.99, 19.62], [-0.02, -0.04, 19.54], [-1.47, 4.14, 20.83], [5.8, 1.73, 21.04], [5.82, 6.64, 21.05], [4.36, 4.23, 20.96], [2.89, 1.72, 20.86], [-2.91, 11.59, 21.15], [4.38, 9.16, 21.03], [2.89, 6.65, 20.88], [1.44, 4.12, 21.02], [0.02, 1.63, 21.0], [4.41, 14.14, 21.18], [2.89, 11.61, 20.99], [1.44, 9.05, 21.02], [0.01, 6.55, 20.97], [7.26, -0.85, 20.96], [1.41, 14.1, 21.06], [0.01, 11.54, 21.02], [-1.42, 9.07, 20.87], [4.37, -0.81, 21.0], [-1.44, 14.16, 20.99], [1.46, -0.86, 21.13], [2.93, 14.17, 2.88], [7.33, 1.0, 2.73], [-1.42, 5.44, 2.61], [-1.4, 9.9, 2.74], [-1.4, 14.22, 2.98], [3.01, 1.01, 2.82], [2.98, 5.4, 2.64], [2.93, 9.85, 2.7], [3.79, 16.44, 2.96], [-0.55, 3.28, 2.73], [-0.51, 7.73, 2.7], [-0.48, 12.11, 2.87], [-0.5, 16.4, 2.94], [3.87, 3.24, 2.73], [3.84, 7.71, 2.71], [3.81, 12.09, 2.91], [-3.57, 14.24, 3.82], [0.81, 1.08, 3.64], [0.83, 5.49, 3.45], [0.82, 9.91, 3.52], [0.83, 14.24, 3.71], [5.23, 1.06, 3.58], [5.22, 5.48, 3.47], [5.21, 9.89, 3.62], [-2.67, 16.38, 3.83], [1.72, 3.22, 3.59], [1.71, 7.66, 3.56], [1.69, 12.02, 3.77], [1.7, 16.36, 3.8], [6.1, 3.22, 3.57], [6.1, 7.66, 3.56], [-2.67, 12.02, 3.78], [8.26, -0.21, 5.04], [-0.5, 4.18, 4.83], [-0.5, 8.58, 4.86], [-0.49, 12.93, 5.08], [3.9, -0.21, 5.04], [3.91, 4.17, 4.83], [3.88, 8.56, 4.87], [3.87, 12.92, 5.08], [3.0, 15.06, 5.15], [7.38, 1.92, 4.97], [-1.37, 6.32, 4.86], [-1.35, 10.7, 5.04], [-1.37, 15.08, 5.16], [3.01, 1.92, 4.97], [3.02, 6.32, 4.84], [3.01, 10.69, 5.03], [1.62, -0.26, 5.9], [1.64, 4.13, 5.67], [1.63, 8.53, 5.71], [1.64, 12.87, 5.93], [1.64, 17.25, 5.9], [6.04, 4.12, 5.7], [6.03, 8.52, 5.74], [-2.74, 12.88, 5.95], [-3.63, 15.13, 6.02], [0.76, 1.98, 5.82], [0.75, 6.38, 5.7], [0.76, 10.74, 5.9], [0.77, 15.12, 6.0], [5.17, 1.97, 5.82], [5.16, 6.38, 5.72], [5.14, 10.75, 5.91], [2.94, 14.2, 7.28], [7.33, 1.08, 7.14], [-1.44, 5.45, 7.0], [-1.44, 9.81, 7.14], [-1.45, 14.2, 7.3], [2.94, 1.08, 7.14], [2.95, 5.45, 6.95], [2.93, 9.81, 7.14], [3.82, 16.47, 7.37], [-0.57, 3.3, 7.14], [-0.57, 7.68, 7.13], [-0.56, 12.04, 7.32], [-0.56, 16.46, 7.3], [3.84, 3.31, 7.05], [3.83, 7.69, 7.08], [3.82, 12.04, 7.34], [-3.6, 14.28, 8.15], [0.75, 1.18, 8.02], [0.78, 5.46, 7.77], [0.78, 9.84, 8.01], [0.81, 14.25, 8.14], [5.21, 1.15, 8.0], [5.21, 5.51, 7.82], [5.21, 9.86, 8.02], [-2.71, 16.46, 8.16], [1.67, 3.31, 7.89], [1.65, 7.64, 7.89], [1.67, 11.96, 8.16], [1.71, 16.41, 8.18], [6.1, 3.25, 7.98], [6.06, 7.62, 7.97], [-2.69, 11.99, 8.2], [8.2, -0.07, 9.53], [-0.63, 4.27, 9.32], [-0.56, 8.54, 9.35], [-0.53, 12.97, 9.49], [3.86, -0.09, 9.36], [3.9, 4.24, 9.07], [3.86, 8.54, 9.24], [3.84, 12.96, 9.51], [2.97, 15.12, 9.84], [7.33, 2.1, 9.9], [-1.49, 6.4, 9.55], [-1.39, 10.73, 9.77], [-1.4, 15.2, 9.62], [2.98, 2.05, 9.32], [2.96, 6.33, 9.2], [2.98, 10.62, 9.63], [1.68, 0.07, 10.18], [1.85, 4.28, 9.95], [1.69, 8.34, 10.08], [1.6, 12.8, 10.25], [5.96, -0.05, 10.21], [5.94, 4.3, 10.03], [5.95, 8.44, 10.14], [-2.77, 13.0, 10.25], [-3.56, 15.29, 10.34], [0.87, 2.23, 10.11], [0.78, 6.32, 9.85], [0.8, 10.52, 10.29], [0.72, 15.2, 10.32], [5.0, 2.18, 10.13], [4.98, 6.38, 10.07], [5.16, 10.67, 10.29], [7.38, 4.07, 12.23], [5.86, 1.59, 12.33], [5.89, 6.65, 12.28], [4.36, 4.15, 12.13], [2.92, 1.57, 12.16], [-2.93, 11.66, 12.44], [4.34, 9.15, 12.24], [2.9, 6.67, 12.12], [1.49, 4.05, 12.39], [-0.0, 1.49, 12.28], [4.36, 14.07, 12.34], [2.93, 11.64, 12.25], [1.48, 9.24, 12.4], [-0.0, 6.67, 12.26], [2.93, 16.56, 12.27], [1.49, 14.17, 12.42], [0.0, 11.74, 12.32], [-1.43, 9.23, 12.22], [0.0, 16.67, 12.29], [-1.45, 14.16, 12.25], [-2.95, 16.58, 12.44], [5.86, 4.94, 13.67], [4.38, 2.44, 13.68], [4.39, 7.47, 13.7], [2.94, 4.98, 13.7], [1.45, 2.39, 13.74], [4.39, 12.46, 13.85], [2.94, 9.99, 13.79], [1.46, 7.48, 13.73], [-0.01, 4.98, 13.74], [7.33, 2.43, 13.76], [2.94, 14.95, 13.84], [1.46, 12.47, 13.81], [-0.01, 10.02, 13.77], [-1.45, 7.51, 13.72], [5.84, -0.09, 13.77], [-0.01, 14.98, 13.79], [-1.46, 12.5, 13.82], [5.84, 9.96, 13.76], [2.92, -0.06, 13.78], [-2.92, 14.92, 13.82], [-0.0, -0.1, 13.82], [7.3, 4.12, 15.15], [5.84, 1.61, 15.18], [5.84, 6.63, 15.14], [4.38, 4.12, 15.11], [2.92, 1.61, 15.16], [-2.92, 11.64, 15.26], [4.38, 9.13, 15.18], [2.93, 6.63, 15.13], [1.46, 4.12, 15.17], [-0.0, 1.6, 15.19], [4.38, 14.13, 15.27], [2.92, 11.64, 15.23], [1.46, 9.14, 15.21], [-0.0, 6.64, 15.16], [2.92, 16.63, 15.23], [1.46, 14.14, 15.26], [-0.0, 11.65, 15.23], [-1.46, 9.14, 15.18], [-0.0, 16.64, 15.21], [-1.46, 14.14, 15.24], [-2.92, 16.63, 15.25], [5.83, 4.96, 16.58], [4.38, 2.46, 16.6], [4.38, 7.46, 16.6], [2.92, 4.96, 16.58], [1.46, 2.45, 16.61], [4.38, 12.47, 16.71], [2.92, 9.97, 16.66], [1.46, 7.46, 16.61], [-0.0, 4.96, 16.59], [7.3, 2.45, 16.62], [2.92, 14.97, 16.7], [1.46, 12.47, 16.69], [-0.0, 9.97, 16.65], [-1.47, 7.46, 16.61], [5.84, -0.05, 16.66], [-0.01, 14.98, 16.69], [-1.46, 12.48, 16.7], [5.84, 9.96, 16.66], [2.92, -0.05, 16.66], [-2.93, 14.97, 16.71], [-0.01, -0.06, 16.67], [-1.47, 4.12, 18.02], [5.83, 1.63, 18.08], [5.83, 6.63, 18.06], [4.38, 4.14, 18.03], [2.91, 1.63, 18.05], [-2.93, 11.64, 18.16], [4.38, 9.13, 18.1], [2.92, 6.63, 18.03], [1.45, 4.13, 18.05], [-0.01, 1.62, 18.08], [4.38, 14.14, 18.19], [2.92, 11.63, 18.13], [1.46, 9.13, 18.09], [-0.01, 6.62, 18.04], [2.91, 16.65, 18.12], [1.46, 14.14, 18.15], [-0.0, 11.63, 18.12], [-1.47, 9.12, 18.06], [-0.01, 16.66, 18.11], [-1.46, 14.14, 18.15], [-2.93, 16.65, 18.15], [0.23, 4.89, 10.95]], "top_of_the_easiest_route_A": [[4.02, 17.26, 0.72], [-0.5, 4.12, 0.51], [-0.56, 8.76, 0.53], [-0.61, 13.18, 0.73], [-0.59, 17.11, 0.74], [3.88, 3.99, 0.5], [3.95, 8.68, 0.55], [4.06, 13.08, 0.76], [3.08, 15.16, 0.82], [7.47, 1.86, 0.63], [-1.34, 6.48, 0.58], [-1.47, 11.01, 0.71], [-1.64, 15.14, 0.92], [2.98, 1.72, 0.66], [3.07, 6.29, 0.58], [3.09, 10.93, 0.67], [-2.71, 17.23, 1.52], [1.69, 4.04, 1.13], [1.69, 8.6, 1.0], [1.69, 13.06, 0.91], [1.68, 17.25, 0.91], [6.05, 4.16, 1.08], [6.05, 8.64, 1.27], [-2.7, 12.96, 1.59], [-3.66, 15.15, 1.78], [0.8, 1.95, 1.49], [0.83, 6.43, 1.31], [0.82, 10.89, 1.32], [0.85, 15.15, 1.52], [5.2, 1.92, 1.37], [5.19, 6.44, 1.35], [5.17, 10.84, 1.58], [5.82, 4.98, 19.46], [4.38, 2.5, 19.49], [4.38, 7.47, 19.52], [2.91, 4.95, 19.46], [1.43, 2.47, 19.47], [4.38, 12.47, 19.63], [2.92, 9.93, 19.54], [1.44, 7.44, 19.46], [-0.02, 4.94, 19.44], [7.29, 2.45, 19.5], [2.91, 14.97, 19.62], [1.44, 12.47, 19.55], [0.0, 9.93, 19.48], [-1.47, 7.42, 19.49], [5.83, 0.01, 19.53], [0.01, 15.02, 19.56], [-1.46, 12.44, 19.6], [-2.92, 9.96, 19.54], [2.91, -0.03, 19.53], [-2.93, 14.99, 19.62], [-0.02, -0.04, 19.54], [-1.47, 4.14, 20.83], [5.8, 1.73, 21.04], [5.82, 6.64, 21.05], [4.36, 4.23, 20.96], [2.89, 1.72, 20.86], [-2.91, 11.59, 21.15], [4.38, 9.16, 21.03], [2.89, 6.65, 20.88], [1.44, 4.12, 21.02], [0.02, 1.63, 21.0], [4.41, 14.14, 21.18], [2.89, 11.61, 20.99], [1.44, 9.05, 21.02], [0.01, 6.55, 20.97], [7.26, -0.85, 20.96], [1.41, 14.1, 21.06], [0.01, 11.54, 21.02], [-1.42, 9.07, 20.87], [4.37, -0.81, 21.0], [-1.44, 14.16, 20.99], [1.46, -0.86, 21.13], [2.94, 14.18, 2.88], [7.34, 1.01, 2.73], [-1.4, 5.44, 2.62], [-1.38, 9.9, 2.74], [-1.38, 14.22, 2.97], [3.03, 1.02, 2.82], [3.0, 5.4, 2.64], [2.95, 9.85, 2.7], [3.81, 16.46, 2.96], [-0.53, 3.29, 2.73], [-0.49, 7.74, 2.7], [-0.46, 12.12, 2.86], [-0.48, 16.41, 2.94], [3.89, 3.25, 2.73], [3.86, 7.71, 2.71], [3.83, 12.1, 2.9], [-3.54, 14.26, 3.81], [0.84, 1.1, 3.63], [0.85, 5.5, 3.46], [0.85, 9.91, 3.52], [0.86, 14.25, 3.7], [5.25, 1.08, 3.58], [5.25, 5.49, 3.47], [5.24, 9.89, 3.62], [-2.64, 16.4, 3.82], [1.74, 3.24, 3.6], [1.73, 7.66, 3.57], [1.72, 12.02, 3.76], [1.72, 16.38, 3.79], [6.12, 3.24, 3.58], [6.13, 7.66, 3.57], [-2.64, 12.03, 3.77], [8.3, -0.18, 5.03], [-0.47, 4.19, 4.84], [-0.46, 8.58, 4.87], [-0.45, 12.94, 5.06], [3.94, -0.19, 5.03], [3.94, 4.18, 4.84], [3.92, 8.56, 4.87], [3.92, 12.93, 5.05], [3.04, 15.09, 5.11], [7.42, 1.95, 4.97], [-1.32, 6.33, 4.87], [-1.31, 10.71, 5.03], [-1.32, 15.1, 5.14], [3.05, 1.95, 4.97], [3.05, 6.32, 4.85], [3.04, 10.69, 5.0], [1.67, -0.21, 5.89], [1.66, 4.16, 5.69], [1.67, 8.52, 5.72], [1.68, 12.89, 5.9], [1.68, 17.29, 5.88], [6.08, 4.14, 5.71], [6.09, 8.52, 5.75], [-2.68, 12.9, 5.93], [-3.58, 15.17, 5.98], [0.79, 2.02, 5.83], [0.79, 6.39, 5.74], [0.8, 10.75, 5.89], [0.81, 15.15, 5.98], [5.21, 2.0, 5.82], [5.2, 6.39, 5.73], [5.19, 10.75, 5.88], [2.98, 14.25, 7.22], [7.38, 1.11, 7.13], [-1.37, 5.46, 7.01], [-1.37, 9.8, 7.13], [-1.37, 14.23, 7.26], [2.99, 1.11, 7.14], [2.99, 5.46, 6.97], [2.98, 9.81, 7.1], [3.88, 16.52, 7.34], [-0.51, 3.34, 7.18], [-0.51, 7.68, 7.18], [-0.5, 12.06, 7.3], [-0.5, 16.49, 7.28], [3.88, 3.33, 7.05], [3.89, 7.69, 7.07], [3.88, 12.06, 7.24], [-3.47, 14.38, 8.09], [0.81, 1.22, 8.02], [0.82, 5.51, 7.89], [0.82, 9.84, 8.01], [0.88, 14.28, 8.11], [5.26, 1.19, 8.0], [5.29, 5.53, 7.83], [5.29, 9.88, 7.98], [-2.64, 16.52, 8.14], [1.72, 3.34, 7.91], [1.7, 7.65, 7.92], [1.75, 12.0, 8.11], [1.75, 16.46, 8.15], [6.16, 3.28, 8.0], [6.16, 7.61, 8.02], [-2.61, 11.98, 8.16], [8.27, -0.0, 9.51], [-0.49, 4.29, 9.38], [-0.48, 8.57, 9.46], [-0.46, 12.99, 9.45], [3.92, -0.07, 9.36], [3.98, 4.25, 9.07], [3.97, 8.56, 9.18], [3.96, 13.1, 9.27], [3.05, 15.24, 9.72], [7.4, 2.16, 9.91], [-1.36, 6.39, 9.82], [-1.33, 10.75, 9.81], [-1.32, 15.22, 9.62], [3.04, 2.08, 9.33], [3.04, 6.34, 9.18], [3.04, 10.61, 9.43], [1.74, 0.09, 10.19], [1.97, 4.31, 9.96], [1.88, 8.43, 10.05], [1.66, 12.78, 10.22], [6.01, -0.03, 10.2], [6.01, 4.34, 10.04], [6.0, 8.44, 10.16], [-2.69, 13.02, 10.2], [-3.49, 15.34, 10.3], [0.93, 2.29, 10.16], [0.96, 6.34, 10.1], [0.93, 10.57, 10.24], [0.83, 15.19, 10.3], [5.07, 2.21, 10.14], [5.02, 6.39, 10.07], [5.14, 10.69, 10.27], [7.31, 4.03, 12.25], [5.85, 1.57, 12.33], [5.86, 6.63, 12.29], [4.34, 4.14, 12.11], [2.92, 1.58, 12.16], [-2.98, 11.67, 12.42], [4.27, 9.11, 12.22], [2.88, 6.59, 12.13], [1.38, 4.12, 12.31], [-0.01, 1.5, 12.27], [4.37, 14.12, 12.41], [2.78, 11.56, 12.38], [1.37, 9.15, 12.38], [-0.08, 6.62, 12.29], [2.94, 16.56, 12.27], [1.48, 14.15, 12.43], [-0.04, 11.71, 12.31], [-1.5, 9.23, 12.26], [0.01, 16.65, 12.28], [-1.47, 14.16, 12.24], [-2.94, 16.6, 12.45], [5.82, 4.93, 13.68], [4.36, 2.44, 13.68], [4.35, 7.46, 13.7], [2.9, 4.95, 13.67], [1.44, 2.41, 13.7], [4.35, 12.45, 13.87], [2.9, 9.92, 13.81], [1.42, 7.44, 13.73], [-0.05, 4.97, 13.74], [7.3, 2.43, 13.76], [2.93, 14.94, 13.85], [1.42, 12.45, 13.85], [-0.06, 10.0, 13.79], [-1.5, 7.5, 13.74], [5.83, -0.1, 13.77], [-0.01, 14.97, 13.78], [-1.5, 12.49, 13.81], [5.79, 9.96, 13.76], [2.92, -0.06, 13.77], [-2.91, 14.94, 13.84], [-0.01, -0.1, 13.83], [7.28, 4.11, 15.15], [5.83, 1.6, 15.18], [5.81, 6.62, 15.15], [4.36, 4.11, 15.11], [2.91, 1.61, 15.15], [-2.95, 11.63, 15.26], [4.36, 9.12, 15.19], [2.9, 6.62, 15.13], [1.44, 4.11, 15.15], [-0.01, 1.6, 15.19], [4.37, 14.13, 15.28], [2.9, 11.62, 15.26], [1.43, 9.12, 15.21], [-0.03, 6.63, 15.17], [2.91, 16.63, 15.23], [1.44, 14.13, 15.27], [-0.03, 11.64, 15.24], [-1.5, 9.13, 15.19], [-0.01, 16.64, 15.21], [-1.47, 14.13, 15.24], [-2.92, 16.63, 15.26], [5.82, 4.95, 16.58], [4.37, 2.46, 16.6], [4.36, 7.45, 16.61], [2.9, 4.95, 16.58], [1.45, 2.45, 16.61], [4.37, 12.46, 16.72], [2.91, 9.95, 16.66], [1.44, 7.45, 16.61], [-0.02, 4.95, 16.59], [7.29, 2.44, 16.62], [2.91, 14.97, 16.71], [1.44, 12.46, 16.7], [-0.02, 9.96, 16.65], [-1.49, 7.45, 16.61], [5.83, -0.05, 16.66], [-0.02, 14.97, 16.69], [-1.48, 12.47, 16.7], [5.82, 9.96, 16.66], [2.91, -0.05, 16.66], [-2.93, 14.97, 16.72], [-0.01, -0.06, 16.67], [-1.48, 4.12, 18.02], [5.83, 1.63, 18.08], [5.82, 6.63, 18.06], [4.37, 4.13, 18.03], [2.91, 1.63, 18.05], [-2.93, 11.63, 18.16], [4.37, 9.13, 18.1], [2.91, 6.62, 18.03], [1.44, 4.12, 18.05], [-0.02, 1.62, 18.08], [4.37, 14.14, 18.19], [2.91, 11.63, 18.14], [1.45, 9.12, 18.09], [-0.02, 6.62, 18.05], [2.91, 16.65, 18.12], [1.45, 14.14, 18.15], [-0.01, 11.63, 18.12], [-1.48, 9.12, 18.07], [-0.01, 16.66, 18.11], [-1.47, 14.14, 18.15], [-2.93, 16.65, 18.15], [3.53, 12.8, 11.02]]}, "notes_on_the_results": {"doubts": ["For C as an interstitial, at the interface: in r²SCAN, the cell without the defect is magnetic, which may be an artefact.", "For C as an interstitial, at the interface: the final single point at its lowest form is magnetic, which lowers it by 0.24 eV in r²SCAN, and it wasn't relaxed in that state.", "For C as an interstitial, at the interface: the final single point at its highest point along [100] is magnetic, which lowers it by 0.26 eV in r²SCAN, and it wasn't relaxed in that state.", "For C as an interstitial, at the interface: the final single point at its highest point along [010] is magnetic, which lowers it by 0.26 eV in r²SCAN, and it wasn't relaxed in that state.", "r²SCAN gives CoSi moments here that are probably that functional's error, and which have moved its values at such interfaces by up to about 30%. So the other methods are the better guide."]}, "run_times": ["search for forms and paths on the learned potential PET-MAD (308 atoms): 10,670 s on 16 vCPUs (AMD EPYC).", "r²SCAN relaxations of forms, paths and saddles in the DFT code, 15 runs (308 atoms): 47 to 184 s each on one H100.", "force constants on the learned potential PET-MAD, from which DFT's optimiser starts, 13 runs (308 atoms): 173 to 604 s each on 8 vCPUs (AMD EPYC, Intel Xeon).", "search for forms and paths on the learned potential PET-MAD, 11 runs (129 to 308 atoms): 3 to 3,044 s each on 8 vCPUs (AMD EPYC, Intel Xeon).", "r²SCAN single point, with a search for lower electronic states, in the DFT code, 23 runs (129 to 308 atoms): 35 to 1,331 s each on one H100.", "PBEsol stresses of the perfect crystal, for its lattice, in the DFT code (8 atoms): 11 s on 16 vCPUs (AMD EPYC).", "PBEsol single point, with a search for lower electronic states, in the DFT code, 7 runs (129 to 308 atoms): 22 to 63 s each on one H100.", "RPBE stresses of the perfect crystal, for its lattice, in the DFT code (8 atoms): 11 s on 16 vCPUs (AMD EPYC).", "RPBE single point, with a search for lower electronic states, in the DFT code, 7 runs (129 to 308 atoms): 22 to 83 s each on one H100.", "r²SCAN single point, with a search for lower electronic states, in the DFT code, 2 runs (128 to 307 atoms): 32 to 863 s each on one H200.", "PBEsol single point, with a search for lower electronic states, in the DFT code, 2 runs (128 to 307 atoms): 23 to 51 s each on one H200.", "RPBE single point, with a search for lower electronic states, in the DFT code, 2 runs (128 to 307 atoms): 22 to 73 s each on one H200.", "r²SCAN relaxations of forms, paths and saddles in the DFT code, 6 runs (129 atoms): 107 to 2,274 s each on 8 vCPUs (AMD EPYC, Intel Xeon)."]}